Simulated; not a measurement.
{"formula": "IrPdZnIn", "space_group": "F-43m", "property": "Mössbauer parameters", "of": {"nucleus": "193Ir"}, "method": {"name": "r²SCAN", "program": "dft", "known_error": "In our tests its isomer shifts missed 7 measured ones by 0.12 mm/s on average, of a range of 2.5, but none was in an alloy."}, "notes": ["The parameters are for atoms at rest. They are calculated with harder PAW data than usual. Velocities are for the γ ray of 73 keV.", "The isomer shift is against Ir metal, from the density at the nucleus by a straight line that is fitted to the measured shifts of 7 sites. So few sites make the known error itself unsure, and five of them are complex ions, which we calculated in salts of our own choice.", "The values leave out spin–orbit coupling."], "values": {"sites": {"Ir": {"isomer_shift_mm_per_s": -1.06, "quadrupole_splitting_mm_per_s": 0}}}, "structure": {"cell": {"a": 6.278}, "sites": [["Ir", "4a", 0, 0, 0], ["Pd", "4b", 0.5, 0.5, 0.5], ["Zn", "4c", 0.25, 0.25, 0.25], ["In", "4d", 0.75, 0.75, 0.75]], "relaxed_in": "r²SCAN", "starting_structure": "a calculated one from the Alexandria database"}, "ground_state": {"method": "r²SCAN", "program": "dft", "energy_above_hull_meV_per_atom": 63, "magnetic_order": "none"}, "notes_on_the_results": {"notes": ["By Löwdin's projections, Ir's d orbitals hold 8.43 electrons. These counts move charge from anions to cations, so they compare only between sites with like neighbours, and to about 0.03 electron."]}, "run_times": {"this_property": ["r²SCAN single point with electric field gradients, 2 runs (4 atoms, 800 eV cutoff): 69 s (25×25×25 k-mesh) and 77 s (19×19×19 k-mesh) on 4 vCPUs.", "r²SCAN single point (4 atoms, 15×15×15 k-mesh): 9 s on 4 vCPUs (AMD EPYC).", "Together these used 10 vCPU-minutes."]}}